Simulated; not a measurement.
{"formula": "Zr5In4Al", "space_group": "P4/mmm", "property": "optical response and colour of a metal", "method": {"name": "r²SCAN", "program": "dft", "known_error": "In our tests on 21 metals, its reflectance near 633 nm missed the measured one by 4 percentage points in the median, but by 19 to 28 in copper, TiN and AuAl₂, and in an earlier test by 38 in VN."}, "notes": ["The spectrum is that of independent particles, without local fields or spin–orbit coupling. The free electrons' damping isn't calculated, but taken as 0.1 eV. The transitions between bands are smeared by 0.1 eV, and their lifetimes, which would smooth peaks and dips, are left out.", "A reflectance is a flat surface's at normal incidence, and the colour is that of its mirror reflection in daylight. They and ε are means over polarisations. The film is free-standing and has that mean ε, and the sunlight is AM1.5G. The sphere is far smaller than the wavelength, and a value for a range is a mean over photon energy.", "The lowest plasmon is taken as the first energy at which ε₁ rises through zero with an ε₂ under 2, or under 5 if that zero is sharp. The strongest peak of energy loss can lie far higher. Over 8 eV ε₁ often grazes zero, so the plasmon can be many eV wide, and another zero could have counted. Its energy hasn't been tested against measurement."], "structure": {"cell": {"a": 3.12, "c": 21.995}, "sites": [["Zr", "1a", 0, 0, 0], ["Zr", "2g", 0, 0, 0.2026], ["Zr", "2g", 0, 0, 0.4098], ["In", "2h", 0.5, 0.5, 0.1016], ["In", "2h", 0.5, 0.5, 0.3053], ["Al", "1d", 0.5, 0.5, 0.5]], "relaxed_in": "r²SCAN", "starting_structure": "a calculated one from the Alexandria database"}, "values": {"unscreened_plasma_energy_of_free_electrons_eV": 4.48, "least_unscreened_plasma_energy_over_polarisations_eV": 2.51, "polarisation_of_plasmon_and_onset": "across c", "lowest_plasmon_eV": 14.54, "interband_onset_eV": null, "reflectance_percent": {"450 nm": 46, "550 nm": 45, "633 nm": 48, "650 nm": 49}, "permittivity_at_633_nm": {"ε1": 2.5, "ε2": 17}, "interband_ε2": {"0.5 eV": 49, "0.75 eV": 16, "1 eV": 20, "1.25 eV": 21, "1.5 eV": 19, "2 eV": 16, "3 eV": 16, "5 eV": 12}, "colour_CIELAB": {"L*": 73, "a*": 3, "b*": 0, "C*": 3}, "sunlight_absorbed_by_an_opaque_piece_percent": 47, "daylight_through_a_10_nm_film_percent": 29, "width_of_hyperbolic_range_eV": 0.0, "absorption_of_a_small_sphere_in_water_um2_per_um3": {"400 to 700 nm": 14, "700 to 1350 nm": 6.7}, "mean_interband_ε2_from_800_to_2500_nm": 22}, "ground_state": {"method": "r²SCAN", "program": "dft", "energy_above_hull_meV_per_atom": 11, "magnetic_order": "none"}, "notes_on_the_results": {"notes": ["The free electrons' plasma energy is 4.48 eV (5.2 across c and 2.5 along c). The plasmon is given for light polarised across c, where the crystal conducts best. That polarisation's ε₁ first rises through zero at 1.27 eV, but with an ε₂ of 19 that is too damped to count as a plasmon. The lowest zero that is sharp, or has little loss, is the plasmon at 14.54 eV.", "Up to 8 eV, the mean ε₂ of the transitions between bands has a local peak of 23 at 1.2 eV. For light polarised across c, the ε₂ of the transitions between bands is already over 1 at 0.3 eV, the lowest energy that is looked at, so no onset is given. A clear window, in which it stays under 1 just above the plasmon, is looked for only where the plasmon lies under 5 eV.", "The absorption of a small sphere of it in water has no strong, clear peak between 0.5 and 5 eV, but rises to 40 μm² per μm³ by 5 eV. The sphere's plasmon needs ε₁ near −3.5 and a small ε₂.", "From 3.67 eV to 5.15 eV, ε₁ is negative for one polarisation and positive for another, and that is the widest of several such stretches. But to count as hyperbolic it has to be larger in size than ε₂ in both, and no such range is 0.05 eV wide. Within that stretch it comes nearest at 4.91 eV, where ε is −3.2 + 13i across c and 2.4 + 10i along c."]}, "run_times": {"this_property": ["r²SCAN single point with independent-particle optics (10 atoms, 288 k-points, 144-point k-mesh for the optics, 146 bands, k·p interpolation between the k-points): 2.2 min on 4 vCPUs (Intel Xeon)."]}}